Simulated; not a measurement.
{"material": "amorphous Si₃N₄", "defect": "Sn in place of Si", "method": "These results are calculated by density functional theory, in the hybrid HSE06 unless a key names another functional. The film is modelled by 6 periodic cells, with no surface, which were chosen from 32 for a low energy, a wide gap and few dangling bonds. First learned NEP potentials quenched them from the melt at about 20 K/ps and a chosen density, with springs against gas molecules, and the learned PET-MAD-S 1.6 annealed those. r²SCAN then aged each by keeping whichever of over 100 local disturbances lowered it, and r²SCAN+rVV10 relaxed it to zero stress. Plain r²SCAN then relaxed its atoms once more. Each site is a random Si atom of a cell. The film only relaxes about the defect, and isn't melted or annealed with it, so an impurity that was there during growth may be bonded otherwise. Our plane-wave PAW DFT code relaxed each charge at fixed volume and spin, first in r²SCAN (500 eV) from distorted starts and from the neighbouring charges' structures, and then in HSE06 (450 eV) from the best of those, at Γ. Spin–orbit coupling and zero-point motion are left out. Charged cells have Kumagai and Oba's correction, and vertical levels that of Gake et al., both in our own code, with the film's dielectric constants from perturbation theory in r²SCAN, at Γ in one to three of its cells.", "known_error": "In our tests, mostly on vacancies, H and main-group guests in oxides and nitrides, a site's thermodynamic level in HSE06 moved by 0.05 eV in VASP at the same structures (root mean square), by 0.2 in a cell four times as large, and by 0.2 with 60% more starts, which moved a mean of six sites by 0.1. Most hardly moved, and a few by 1 eV or more. Those starts moved HSE06's vertical levels by 0.4 eV, and formation energies in both HSE06 and r²SCAN by 0.2, apart from two sites in Si₃N₄. Where we compared them, HSE06's gaps of such cells lay from about 1.5 eV under measured ones (SiO₂ and AlN) to about 1 over (Nb₂O₅), so whether a level near an edge is in a real film's gap isn't settled.", "check_against_measurements": "We found no measured level of an identified defect in an amorphous nitride. In HSE06, eleven vertical levels in amorphous oxides were 0.9 eV from measured absorption, photoemission and detrapping energies (root mean square), which misses our bar of 0.6, though an absorption also has the attraction that these leave out. The error in a change was 1.2 eV, against 2.1 for predicting none. HSE06's thermodynamic levels in two silicate glasses failed against redox potentials in melts: under 80% of pairs were in order, and changes were worse than predicting none. A melt compensates each charge and these cells don't, and the errors follow the defect's charge, by about 1 eV for each unit.", "definitions": "A level is the Fermi level at which two relaxed charges are equal in energy, whatever barrier lies between them. A vertical level keeps the atoms of its first charge, and has no attraction between electron and hole. Each method's edges are its own highest filled and lowest empty levels of the same cell with nothing added. They can be tail states, and they and the film's own traps can lie on the miscoordinated atoms that a fast quench leaves. U is the level at which a charge gains an electron less that at which it loses one. It is given only at sites where every carrier is on or beside the defect, and the spin on the Sn changes in both steps with no bond between anions made or broken, so its mean needn't be the difference of the mean levels. A carrier counts as spread if under about half of it lies in a sphere of 15 atoms' volume. So small a cell can't hold a shallow, hydrogen-like state. A state with no unpaired electron is spin-restricted. Each method has its own state of each charge, which is the lowest that it found, except that one with a spread carrier has to be 0.7 eV lower to count, and one with a carrier trapped elsewhere 0.5 eV. Charges that weren't tried can be lower, as the film itself can trap further carriers. A bond is any contact within 0.45 Å of the covalent radii's sum that no third atom bridges at over 80°. Formation energies have the Fermi level at the method's own valence edge, and exchange atoms with grey Sn and Si. They leave out what the glass itself gained, where undoing the defect shows a gain. If the Sn held all the change, its formal valence would be the charge plus 4. An atom's spin or share is that in its Voronoi cell.", "charges_tried": ["+1", "0", "−1", "−2"], "site": "5 of 6", "place_angstrom": [5.4, 6.75, 0.8], "bonds_of_the_Si_that_was_there_in_r2scan": "N at 1.67, N at 1.70, N at 1.70, N at 1.71 Å", "the_host_cells_atoms_by_number_of_bonds_in_r2scan": {"N": {"3": 62, "4": 2}, "Si": {"4": 46, "5": 2}}, "structure_before_relaxing_made_from_the_r2scan_host": {"lattice_angstrom": [[10.525, -0.231, 0.111], [-0.231, 10.888, -0.115], [0.111, -0.115, 10.634]], "positions_angstrom": {"N1": [6.14, 2.13, 5.63], "N2": [4.15, 8.65, 9.41], "N3": [0.0, 9.87, 6.11], "N4": [9.1, 1.1, 1.69], "N5": [2.66, 4.14, 2.03], "N6": [0.7, 3.73, 5.88], "N7": [0.6, 5.98, 2.21], "N8": [2.1, 9.37, 7.78], "N9": [10.3, 8.04, 4.06], "N10": [5.44, 8.87, 4.57], "N11": [0.12, 5.37, 7.87], "N12": [2.52, 6.54, 8.42], "N13": [10.25, 6.74, 10.46], "N14": [2.95, 8.1, 3.12], "N15": [2.86, 10.4, 5.28], "N16": [4.92, 2.4, 8.09], "N17": [0.61, 7.28, 6.35], "N18": [9.26, -0.08, 9.71], "N19": [9.66, 2.34, 9.97], "N20": [4.09, 3.38, 10.2], "N21": [3.01, 10.22, 1.38], "N22": [3.93, 6.18, 0.25], "N23": [1.98, 7.76, 0.43], "N24": [7.97, 9.68, 3.12], "N25": [8.22, 8.2, 5.68], "N26": [0.35, 0.19, 3.72], "N27": [6.12, 10.61, 1.55], "N28": [1.26, 1.12, 6.49], "N29": [5.15, 4.62, 6.05], "N30": [10.47, 2.83, 3.38], "N31": [7.03, 5.16, 3.85], "N32": [1.1, 1.26, 0.99], "N33": [8.49, 5.02, 9.68], "N34": [3.44, 2.35, 5.84], "N35": [2.41, 1.85, 3.49], "N36": [1.78, 5.57, 4.56], "N37": [8.13, 8.81, 0.47], "N38": [6.83, 9.54, 8.66], "N39": [6.42, 5.4, 0.99], "N40": [5.69, 7.95, 1.97], "N41": [5.95, 7.3, 7.39], "N42": [8.55, 3.98, 1.61], "N43": [3.24, 7.78, 5.89], "N44": [8.38, 3.35, 5.62], "N45": [6.32, 7.19, 10.03], "N46": [8.67, 6.76, 2.26], "N47": [4.72, 10.14, 7.23], "N48": [7.15, 2.58, 10.06], "N49": [4.84, 0.74, 3.73], "N50": [4.03, 1.66, 1.36], "N51": [7.44, 1.88, 3.26], "N52": [3.21, 0.65, 9.47], "N53": [7.64, 5.71, 6.67], "N54": [7.04, 10.66, 5.75], "N55": [5.97, 4.81, 8.76], "N56": [2.23, 3.36, 8.13], "N57": [9.67, 5.49, 4.77], "N58": [7.55, 1.21, 7.78], "N59": [4.93, 3.42, 3.47], "N60": [4.44, 6.27, 3.86], "N61": [1.66, 4.91, 10.36], "N62": [8.75, 7.65, 8.43], "N63": [0.15, 9.09, 1.59], "N64": [9.34, 1.27, 5.51], "Si65": [6.0, 5.54, 7.22], "Si66": [1.6, 10.38, 6.49], "Si67": [8.34, 9.19, 9.41], "Si68": [9.95, 9.41, 3.14], "Si69": [3.11, 4.68, 0.42], "Si70": [2.07, 8.8, 1.75], "Si71": [3.39, 1.04, 4.69], "Si72": [2.76, 0.76, 0.57], "Si73": [5.68, 3.25, 9.38], "Si74": [6.94, 5.61, 9.91], "Si75": [6.44, 10.62, 7.35], "Si76": [1.4, 4.75, 3.05], "Si77": [4.68, 0.23, 2.08], "Si78": [8.56, 3.54, 10.53], "Si79": [7.62, 5.35, 2.2], "Si80": [7.73, 0.42, 2.46], "Si81": [8.31, 1.43, 9.26], "Si82": [0.03, 0.45, 5.46], "Si83": [3.52, 10.02, 8.53], "Si84": [10.05, 1.04, 0.24], "Si85": [0.92, 6.4, 0.55], "Si86": [4.72, 7.88, 3.34], "Si87": [3.43, 2.38, 8.95], "Si88": [5.9, 2.08, 3.99], "Si89": [7.67, 7.37, 7.05], "Si90": [4.92, 2.91, 6.47], "Si91": [7.75, 1.63, 6.09], "Si92": [7.14, 9.31, 4.81], "Si93": [3.21, 7.25, 9.87], "Si94": [9.61, 6.15, 8.97], "Si95": [9.91, 2.84, 5.18], "Si96": [3.59, 2.8, 2.58], "Si97": [9.41, 7.81, 1.01], "Si98": [4.15, 9.3, 5.74], "Si99": [8.1, 4.95, 5.23], "Si100": [0.47, 5.53, 5.91], "Si101": [5.34, 4.91, 4.3], "Si102": [8.87, 2.61, 2.54], "Si103": [2.08, 7.7, 7.17], "Si104": [0.91, 1.52, 2.78], "Si105": [9.96, 6.51, 3.39], "Si106": [2.89, 6.87, 4.43], "Si107": [6.92, 9.07, 1.65], "Si108": [1.61, 4.97, 8.63], "Si109": [10.02, 8.13, 5.72], "Si110": [5.72, 8.21, 8.82], "Si111": [1.89, 2.71, 6.55], "Sn112": [5.4, 6.75, 0.8]}}, "gap_in_hse06_ev": 4.1, "gap_in_r2scan_ev": 3.12, "levels": [{"charges": "+1/0", "above_valence_edge_in_hse06_ev": 0.33, "below_conduction_edge_in_hse06_ev": 3.77, "above_valence_edge_in_r2scan_ev": -0.14, "notes_on_hse06": ["Here a carrier lies mainly on the film's atoms beyond the defect's first neighbours at charge +1, in a trap that the film has anyway or that the defect made."]}, {"charges": "0/−1", "above_valence_edge_in_hse06_ev": 2.72, "below_conduction_edge_in_hse06_ev": 1.39, "above_valence_edge_in_r2scan_ev": 2.0}, {"charges": "−1/−2", "above_valence_edge_in_hse06_ev": 2.05, "below_conduction_edge_in_hse06_ev": 2.06, "above_valence_edge_in_r2scan_ev": 1.49}, {"charges": "0/−2", "above_valence_edge_in_hse06_ev": 2.38, "below_conduction_edge_in_hse06_ev": 1.72, "above_valence_edge_in_r2scan_ev": 1.74}], "vertical_levels": [{"from_charge": "0", "to_charge": "−1", "above_valence_edge_in_hse06_ev": 3.74, "below_conduction_edge_in_hse06_ev": 0.36}, {"from_charge": "−1", "to_charge": "0", "above_valence_edge_in_hse06_ev": 1.59, "below_conduction_edge_in_hse06_ev": 2.52}, {"from_charge": "−1", "to_charge": "−2", "above_valence_edge_in_hse06_ev": 3.84, "below_conduction_edge_in_hse06_ev": 0.27}, {"from_charge": "−2", "to_charge": "−1", "above_valence_edge_in_hse06_ev": 0.79, "below_conduction_edge_in_hse06_ev": 3.31}], "u_by_charge_in_hse06_ev": {"−1": -0.67}, "states_in_hse06": [{"charge": "+1", "unpaired_electrons": 1, "carriers": "some trapped elsewhere in the film", "lowest_of_the_charges_tried_at_fermi_levels": "below 0.33 eV", "formation_energy_in_r2scan_ev": 4.53, "correction_included_in_hse06_ev": 0.41, "bonds_of_the_added_Sn": "N at 1.94, N at 1.98, N at 2.03, N at 2.14 Å", "atoms_with_most_spin": [{"atom": "N54", "spin": 0.71, "from_the_added_atom_angstrom": 6.5, "bonds": "Si at 1.73, Si at 1.75, Si at 2.00 Å"}], "other_minima": [{"uncorrected_energy_over_this_in_hse06_ev": 0.24, "unpaired_electrons": 1}], "unpaired_electrons_tried_in_either_method": [1], "starts": {"HSE06": 3, "r²SCAN": 22}, "largest_force_ev_per_angstrom": 0.027, "relaxed_positions_of_atoms_that_moved_over_0.15_angstrom": {"N10": [5.49, 8.96, 4.73], "N22": [3.84, 5.98, 0.02], "N24": [8.13, 9.76, 3.34], "N27": [6.07, 10.43, 1.4], "N33": [8.36, 5.17, 9.83], "N39": [6.41, 5.27, 1.11], "N40": [5.69, 7.94, 2.14], "N45": [6.3, 7.45, 10.24], "N51": [7.39, 1.68, 3.17], "N55": [5.9, 4.93, 8.89], "N61": [1.49, 4.83, 10.33], "Si69": [2.94, 4.54, 0.28], "Si74": [6.77, 5.78, 10.14], "Si80": [7.74, 0.15, 2.37], "Si86": [4.75, 8.1, 3.48], "Si102": [8.81, 2.47, 2.5], "Si107": [6.5, 8.74, 0.92], "Sn112": [4.76, 6.18, 1.73]}}, {"charge": "0", "unpaired_electrons": 0, "lowest_of_the_charges_tried_at_fermi_levels": "above 0.33 eV and below 2.38 eV", "formation_energy_in_r2scan_ev": 4.39, "bonds_of_the_added_Sn": "N at 1.94, N at 1.98, N at 2.03, N at 2.13 Å", "unpaired_electrons_tried_in_either_method": [0], "starts": {"HSE06": 1, "r²SCAN": 9}, "largest_force_ev_per_angstrom": 0.011, "relaxed_positions_of_atoms_that_moved_over_0.15_angstrom": {"N10": [5.48, 8.93, 4.74], "N22": [3.82, 5.97, 0.03], "N24": [8.13, 9.77, 3.34], "N27": [6.07, 10.44, 1.41], "N33": [8.35, 5.17, 9.84], "N39": [6.4, 5.29, 1.11], "N40": [5.67, 7.94, 2.13], "N45": [6.29, 7.46, 10.23], "N51": [7.38, 1.69, 3.17], "N55": [5.88, 4.94, 8.9], "N61": [1.48, 4.83, 10.34], "Si69": [2.92, 4.54, 0.29], "Si74": [6.76, 5.79, 10.15], "Si80": [7.74, 0.15, 2.39], "Si86": [4.75, 8.1, 3.48], "Si107": [6.49, 8.74, 0.91], "Sn112": [4.74, 6.18, 1.73]}}, {"charge": "−1", "unpaired_electrons": 1, "carriers": "on or beside the defect", "formation_energy_in_r2scan_ev": 6.39, "correction_included_in_hse06_ev": -0.03, "bonds_of_the_added_Sn": "N at 2.01, N at 2.01, N at 2.08, N at 2.42 Å", "atoms_with_most_spin": [{"atom": "Sn112", "spin": 0.4}, {"atom": "N60", "spin": 0.18, "from_the_added_atom_angstrom": 2.4, "bonds": "Si at 1.73, Si at 1.76, Si at 1.79, Sn at 2.42 Å"}, {"atom": "N22", "spin": 0.13, "from_the_added_atom_angstrom": 2.0, "bonds": "Si at 1.70, Si at 1.72, Sn at 2.01 Å"}], "other_minima": [{"uncorrected_energy_over_this_in_hse06_ev": -0.37, "unpaired_electrons": 1, "carriers": "some trapped elsewhere in the film"}], "unpaired_electrons_tried_in_either_method": [1], "starts": {"HSE06": 2, "r²SCAN": 17}, "largest_force_ev_per_angstrom": 0.031, "relaxed_positions_of_atoms_that_moved_over_0.15_angstrom": {"N10": [5.48, 8.96, 4.71], "N22": [3.88, 5.97, -0.11], "N24": [8.13, 9.76, 3.34], "N27": [6.06, 10.39, 1.42], "N33": [8.39, 5.15, 9.79], "N40": [5.7, 7.85, 2.13], "N45": [6.32, 7.45, 10.2], "N51": [7.37, 1.68, 3.15], "N55": [5.93, 4.91, 8.88], "N60": [4.51, 6.34, 4.08], "N61": [1.49, 4.84, 10.32], "Si69": [2.96, 4.57, 0.26], "Si74": [6.8, 5.79, 10.11], "Si80": [7.73, 0.14, 2.39], "Si86": [4.79, 8.01, 3.49], "Si102": [8.8, 2.46, 2.52], "Si107": [6.49, 8.69, 0.93], "Sn112": [4.75, 6.05, 1.69]}}, {"charge": "−2", "unpaired_electrons": 0, "carriers": "on or beside the defect", "lowest_of_the_charges_tried_at_fermi_levels": "above 2.38 eV", "formation_energy_in_r2scan_ev": 7.88, "correction_included_in_hse06_ev": 0.28, "bonds_of_the_added_Sn": "N at 2.03, N at 2.06, N at 2.09, N at 2.44, Si at 2.62 Å", "unpaired_electrons_tried_in_either_method": [0, 2], "starts": {"HSE06": 1, "r²SCAN": 18}, "largest_force_ev_per_angstrom": 0.037, "relaxed_positions_of_atoms_that_moved_over_0.15_angstrom": {"N4": [8.98, 0.93, 1.59], "N5": [2.67, 4.01, 1.83], "N6": [0.75, 3.78, 5.74], "N7": [0.74, 6.06, 2.18], "N10": [5.54, 9.06, 4.75], "N11": [-0.1, 5.33, 8.05], "N14": [3.08, 8.23, 3.25], "N20": [4.04, 3.23, 10.12], "N22": [3.93, 5.94, -0.16], "N23": [2.13, 7.68, 0.5], "N24": [8.13, 9.75, 3.35], "N27": [6.02, 10.38, 1.41], "N30": [10.22, 2.54, 3.37], "N33": [8.27, 5.2, 9.98], "N36": [2.03, 5.71, 4.48], "N39": [6.25, 5.31, 1.2], "N40": [5.68, 7.88, 2.12], "N42": [8.44, 3.86, 1.7], "N43": [3.31, 7.91, 6.04], "N45": [6.3, 7.45, 10.21], "N51": [7.31, 1.61, 3.16], "N54": [7.14, 10.69, 5.89], "N60": [4.68, 6.47, 4.2], "N64": [9.39, 1.28, 5.66], "Si69": [3.0, 4.53, 0.17], "Si74": [6.63, 5.76, 10.23], "Si76": [2.2, 5.4, 2.77], "Si78": [8.42, 3.6, 10.62], "Si80": [7.69, 0.09, 2.37], "Si86": [4.9, 8.11, 3.53], "Si92": [7.3, 9.39, 4.88], "Si94": [9.47, 6.13, 9.11], "Si98": [4.21, 9.43, 5.85], "Si100": [0.62, 5.54, 5.57], "Si101": [5.42, 4.93, 4.42], "Si102": [8.72, 2.39, 2.52], "Si106": [3.07, 7.05, 4.59], "Si107": [6.47, 8.69, 0.91], "Si108": [1.42, 4.97, 8.61], "Sn112": [4.48, 6.2, 1.78]}}]}